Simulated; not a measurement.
{"formula": "BaAl(BO3)F2", "space_group": "P-62c", "property": "point defect", "of": {"defect": "Cl on O's site"}, "method": {"name": "r²SCAN supercell at one k-point, searched from several starting structures in PBEsol, corrected for its size, and set against HSE06's band edges", "program": "VASP 6.6.1, with our DFT code for the band edges and the permittivity, and pydefect 0.10.1 for the correction", "known_error": "Twenty donors' levels were 0.15 eV from measured ones on average, but the seven deeper than 0.1 eV were 0.4 off and the worst 1.4; formation energies were 0.5 eV off for Schottky and Frenkel pairs, nearly all in halides, and a like calculation of neutral oxygen vacancies was 0.8 eV off."}, "notes": ["Charges from +1 to −3 were calculated, in a supercell of 64 atoms whose images lie 9.8 Å apart. There, at one mean-value k-point, away from Γ, VASP relaxed 17 defect structures with PBEsol, and then, with r²SCAN, the best at each charge that the defect held. A relaxation stops, often at its first step in the second functional, once it is predicted to gain under 4 meV more in the first or 8 meV in the second, and that gain is counted. One that runs out of steps may have up to 50 meV left. The size correction (after Kumagai and Oba) uses a static permittivity of 8.7 to 9.3 by axis.", "Only the nearest neighbours are listed, so longer bonds may be left out.", "The remaining notes are on the crystal's structure and ground state.", "The gap in r²SCAN is typically 20 to 30% too narrow, by our tests."], "caution": "Some of these results are doubtful; see the notes after them.", "structure": {"cell": {"a": 4.887, "c": 9.373}, "sites": [["Ba", "2a", 0, 0, 0], ["Al", "2c", "1/3", "2/3", 0.25], ["B", "2d", "2/3", "1/3", 0.25], ["O", "6h", 0.3829, 0.0555, 0.25], ["F", "4f", "1/3", "2/3", 0.0538]], "relaxed_in": "r²SCAN", "starting_structure": "a measured one from the Crystallography Open Database"}, "values": {"stable_charges": null, "transition_levels": null, "formation_energy_with_fermi_level_at_valence_band_top_eV": null, "formation_energy_with_fermi_level_in_mid_gap_eV": null}, "ground_state": {"method": "r²SCAN", "program": "our DFT code", "energy_above_hull_meV_per_atom": 0, "magnetic_order": "none"}, "notes_on_the_results": {"notes": ["The band edges are HSE06's, by our DFT code, 8.3 eV apart. Aligned by the mean electrostatic potential, HSE06's valence-band top lies 0.91 eV below r²SCAN's, and its conduction-band bottom 0.21 eV above r²SCAN's, whose gap is 7.18 eV with the supercell's settings. Unless it is said below, a deep level stays put while those edges move, so its depth changes by that edge's shift.", "The defect's levels aren't settled, since at a charge of −3 the whole cell rearranged. Started from the same rearrangement, the perfect supercell gains nothing that matters in PBEsol, so the rearrangement is the defect's own, and reaches too far for this cell.", "The study goes on without counting those runs of the defect, so none of the numbers below is settled. As the Fermi level rises through the gap, the defect's charge goes from +1 to −1, then −2. (+1/−1) lies 6.38 eV above the valence-band top and 1.92 eV below the conduction-band bottom. It takes more than one electron at once (negative U), and there the charge 0 lies 0.12 eV higher. (−1/−2) lies 7.86 eV above the valence-band top and 0.44 eV below the conduction-band bottom. A missing state could only deepen the donor level.", "At a charge of +1, it has 1 B at 1.85 Å and 1 Al at 2.36 Å, where O had 1 B at 1.37 Å and 1 Al at 1.79 Å. At a charge of −1, it has 2 Al at 2.20 to 2.47 Å, 4 O at 2.50 to 2.64 Å, 2 Ba at 2.78 to 2.85 Å and 1 B at 2.79 Å, where O had 1 B at 1.37 Å, 1 Al at 1.79 Å, 2 O at 2.38 Å and 2 Ba at 2.93 Å, and lies 0.8 Å off the site, and one O atom has moved 1.0 Å towards the defect's site. At a charge of −2, with one unpaired electron and 43% of the atoms' spin on one B, it has 2 Al at 2.23 to 2.51 Å, 4 O at 2.55 to 2.70 Å, 2 Ba at 2.74 to 2.93 Å and 1 B at 2.88 Å, where O had 1 B at 1.37 Å, 1 Al at 1.79 Å, 2 O at 2.38 Å and 2 Ba at 2.93 Å, and lies 0.9 Å off the site, and one O atom has moved 1.1 Å towards the defect's site.", "Formation energy, not settled: 3.12 eV with the Fermi level in mid-gap (−1.03 eV at the valence-band top and 2.99 eV at the conduction-band bottom), under the conditions of growth that favour the defect most, with chemical potentials, counted from the elements at 0 K, of −2.94 eV for Cl and −4.34 eV for O, in equilibrium with solid Al₆(BO₃)₅F₃ from the Materials Project, solid Al₂O₃ from the Materials Project, solid B₆O from the Materials Project, solid Ba₃Al₂F₁₂ from the Materials Project and solid BaClF from the Materials Project. Where the energy is below zero, the defect would form until it had moved the Fermi level.", "At a charge of −1 the defect can capture a hole from the valence-band top, which frees 6.26 eV. Its luminescence isn't settled, since its levels aren't, so these numbers are only for information. The atoms then move, by 10.5 amu^½ Å in mass-weighted distance, and give 3.01 eV to phonons, so the emission peaks at 3.25 eV. Of that relaxation, 0.56 eV is the correction for the cell's size, mostly for the ions' polarisation beyond it. The motion and its forces are only those within the cell. By the forces that set off that motion, the phonons' mean energy is 59 meV, and so the Huang–Rhys factor is 51. That makes the band 0.99 eV wide at half its height in the cold, and 1.10 eV at 300 K. The two states' parabolas cross 0.88 eV up, which is the classical barrier to capture without light. Any error in HSE06's gap passes into these energies. This capture is at the level (0/−1), 6.26 eV above the valence-band top and 2.04 eV below the conduction-band bottom. That isn't among the levels above, since the state at a charge of 0 misses being stable by 0.12 eV where it comes nearest. In that state, with one unpaired electron and 57% of the atoms' spin on one B, it has 1 B at 2.08 Å, 1 Al at 2.19 Å and 2 Ba at 2.99 Å, where O had 1 B at 1.37 Å, 1 Al at 1.79 Å and 2 Ba at 2.93 Å.", "At a charge of −1 and −3 at least one starting structure didn't settle, or rearranged the whole cell, and is left out.", "These further numbers aren't settled. Another state at a charge of −3 isn't counted, since the whole cell rearranged. If it is counted, then by r²SCAN's own states, at +1, 0, −1, −2 and −3, (−1/−3) lies 0.54 eV below the conduction-band bottom.", "The remaining notes are on the crystal's structure and ground state.", "The crystal's relaxation began in space group P-6 with 16 atoms in the primitive cell, and ended within 0.03 Å of the higher symmetry of space group P-62c."]}, "run_times": {"this_property": ["Our DFT code, r²SCAN single point (16 atoms, 75 k-points): 14 s on 4 vCPUs (AMD EPYC).", "Our DFT code, HSE06 single point with band energies (16 atoms, 32 k-points, bands at 2 k-points): 30 s on 16 vCPUs (AMD EPYC).", "Our DFT code, r²SCAN single point with band energies (16 atoms, 108 k-points, bands at 4 k-points): 13 s on 4 vCPUs (AMD EPYC).", "Our DFT code, r²SCAN DFPT Γ-point phonons, permittivity and Born charges with their ground state (16 atoms, 75 k-points, further k-points of its own for the field's response): 26 s on 16 vCPUs (AMD EPYC).", "pydefect, finite-size charge corrections, 22 runs: 2 to 4 s each on 4 vCPUs (AMD EPYC), summing to 68 s.", "Its runs, timed or not, include those on the perfect crystal, and any on an element, but not those behind its hull of competing phases."]}}